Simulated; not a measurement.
{"material": "A monolayer of AgLaP₂Se₆, of CuInP₂S₆'s type", "series": ["Monolayers of CuInP₂S₆'s type, with X, La and Se: the element X changes", "Monolayers of CuInP₂S₆'s type, with Ag, X and Se: the element X changes", "Monolayers of CuInP₂S₆'s type, with Ag, La and X: the element X changes"], "method": "Plane-wave PAW DFT in VASP, with static nuclei and a dipole correction, for a free-standing layer. It's relaxed in r²SCAN+rVV10 at 500 eV and 6×6 k-points, and everything is relaxed again in each of r²SCAN, PBEsol and LDA. The polar form's lattice is relaxed. HSE06 gives single points on the r²SCAN+rVV10 structures, at 350 eV and 3×3 k-points. Levels are generalised Kohn–Sham ones, on the mesh and the lines of symmetry, or for HSE06 on its mesh and at the main method's edges and valleys. Spin–orbit coupling is left out unless it's named, and starts with spin were tried in r²SCAN+rVV10. The layer's type of structure is assumed, and it may never have been made in that form. The polar form is tested by shaking it and relaxing it again without symmetry, in one cell. A reversal is the same in every cell, on the polar form's lattice. Its path is a climbing-image elastic band without symmetry, by way of the lowest of several forms that lie midway between the polarities. Any other of those that lies under that band's top gets a band too, and the lowest top, to within 1%, is the barrier. It's tested for a lower way beside it, by its curvatures or, if it's a midway form, by a shake. HSE06's barrier is only the highest of its energies at the summits and wells of r²SCAN+rVV10's path, and not its own saddle's. Real layers switch by nuclei and moving walls, so the barrier gives no coercive field or Curie temperature. The FFT grids are set by hand, so that compared runs share them, and VASP warns wherever one is under its accurate size.", "definitions": "The cell is hexagonal, with 10 atoms. The polar shift is the height of the mobile ion (Cu or Ag) over the middle of the chalcogens' two planes. The potential's step is the electrostatic potential in the vacuum above less that below, and so is positive where the dipole points up. An electron's vacuum level is that much higher below than above. The polarisation is the dipole per area, which is ε₀ times the step. The barrier is the top of the path over the polar form, with that form's lattice held.", "known_errors": ["Against measurements, r²SCAN+rVV10's mean absolute error, as a share of their mean, is 0.4% for lattice constants (16 values; 8% in changes between like cases, with 15 of 16 the right way; mark met); 21% for polar displacements in the types of NbOI₂ and CuInP₂S₆ (8 values, mostly too low; 33% in changes between like cases, with 5 of 5 the right way; mark missed); 5% for the metals' pairing in NbOI₂'s type (3 values, mostly too high; 16% in changes between like cases, with 3 of 3 the right way; mark met); and it's right on whether one cell is polar, antipolar or centred for 17 of 17 compounds (mark met). The marks are our own, and were set beforehand. Nearly all those measurements are of bulk crystals, and some at room temperature. They don't include the lattices of SnS, SnSe, GeS or GeSe, on which the methods differ far more.", "Polarisations and barriers weren't checked against measurements. In an early sample of these monolayers, r²SCAN+rVV10's barriers differ from the RPA's by 4.6% (4 cases, mostly above, and 8% at worst). A barrier depends steeply on the lattice. Repeats with other shakes and four times the search found no lower form, and moved the relaxed barriers by up to 0.2 meV a cell in SnS, GeSe and In₂Se₃, and 2.5 meV (0.9%) in CuInP₂S₆.", "In an early sample, Quantum ESPRESSO differs from VASP by 0.1% (2 cases, mostly below, and 0.8% at worst) in the polarisation, and 3.0% (2 cases, and 47% at worst) in the barrier. Each such percentage is the sum of the differences' sizes over the sum of the values'. A later case can differ by more than the sample's worst.", "Band edges and gaps weren't checked against measurements. These methods' gaps, HSE06's included, are usually under a free layer's quasiparticle gap."], "verdict": {"r²SCAN+rVV10": "The polar form is a local minimum.", "r²SCAN": "The polar form is a local minimum.", "PBEsol": "The polar form is a local minimum.", "LDA": "The polar form is a local minimum.", "methods_agree_on_whether_it_has_a_stable_polar_form": "yes", "lower_forms": "Another form, listed below or met on the path of reversal, lies under it by at least 72 meV a cell in r²SCAN+rVV10 and 61 meV a cell in r²SCAN."}, "form_relaxed_from_a_polar_start": {"r²SCAN+rVV10": {"lattice_A": [6.704], "thickness_A": 3.52, "polar_shift_A": 0.735}, "r²SCAN": {"lattice_A": [6.744], "thickness_A": 3.53, "polar_shift_A": 0.756}, "PBEsol": {"lattice_A": [6.615], "thickness_A": 3.48, "polar_shift_A": 0.805}, "LDA": {"lattice_A": [6.55], "thickness_A": 3.45, "polar_shift_A": 0.808}, "r²SCAN+rVV10_bonds_A": ["La: 3 Se at 3.03, 3 Se at 3.06", "Ag: 3 Se at 2.73, 3 Se at 3.18"], "polarisation_pC_per_m": {"r²SCAN+rVV10": -1.79, "r²SCAN": -1.48, "PBEsol": -2.11, "LDA": -2.47, "HSE06": -1.83}, "potential's_step_V": {"r²SCAN+rVV10": -0.202, "r²SCAN": -0.167, "PBEsol": -0.239, "LDA": -0.279, "HSE06": -0.207}, "gap_eV": {"r²SCAN+rVV10": 2.132, "r²SCAN": 2.157, "PBEsol": 1.622, "PBEsol with spin–orbit coupling": 1.572, "LDA": 1.568, "HSE06": 2.682}, "valence_and_conduction_edges_against_the_vacuum_above_eV": {"r²SCAN+rVV10": [-6.163, -4.031], "r²SCAN": [-6.177, -4.019], "PBEsol": [-5.835, -4.213], "PBEsol with spin–orbit coupling": [-5.782, -4.21], "LDA": [-5.983, -4.415], "HSE06": [-6.534, -3.852]}, "their_places": {"r²SCAN+rVV10": ["M", "K"], "PBEsol with spin–orbit coupling": ["Γ", "Γ"], "HSE06": ["Γ", "K"]}}, "other_forms'_energies_on_that_lattice_meV_per_cell": {"with no polar shift": {"r²SCAN+rVV10": 110.17, "r²SCAN": 94.0, "PBEsol": 217.22, "LDA": 261.23, "HSE06": 137.93}, "with the mobile ion in the middle plane, moved towards the other metal": {"r²SCAN+rVV10": "relaxes to no shift", "r²SCAN": "relaxes to no shift", "PBEsol": "relaxes to no shift", "LDA": "relaxes to no shift"}, "with the mobile ion in the middle plane, moved towards the phosphorus": {"r²SCAN+rVV10": "relaxes to no shift", "r²SCAN": "relaxes to no shift", "PBEsol": "relaxes to no shift", "LDA": "relaxes to no shift"}, "polar, but buckled, with two unlike rows of mobile ions (from an antipolar start)": {"r²SCAN+rVV10": -71.7, "r²SCAN": -61.0}, "antipolar, with alternate rows of cells reversed": {"PBEsol": 26.3, "LDA": 7.6}}, "other_forms'_energies_on_their_own_lattices_meV_per_cell": {"with no polar shift": {"r²SCAN+rVV10": 104.12, "r²SCAN": 85.5, "PBEsol": 205.86, "LDA": 253.65}}, "reversal_with_the_lattice_held": {"barrier_meV_per_cell": {"r²SCAN+rVV10": 110.17, "r²SCAN": 94.0, "PBEsol": 217.22, "LDA": 261.23, "HSE06": 137.93}, "methods_agree_that_the_top_is_above_the_polar_form": "yes", "route": {"r²SCAN+rVV10": "By the form with no polar shift, which is its top to within 0.5 meV.", "r²SCAN": "By the form with no polar shift, which is its top to within 0.5 meV.", "PBEsol": "By the form with no polar shift, which is its top to within 0.5 meV.", "LDA": "By the form with no polar shift, which is its top to within 0.5 meV."}, "r²SCAN+rVV10_path": {"note": "The second half is the first one's image.", "distance_over_all_atoms_A": [0.0, 0.25, 0.51, 0.76, 0.99, 1.26], "energy_meV_per_cell": [0.0, 12.7, 41.2, 74.9, 99.8, 110.2], "polar_shift_A": [0.74, 0.57, 0.42, 0.28, 0.14, 0.0], "potential's_step_V": [-0.2, -0.15, -0.1, -0.06, -0.03, 0.0], "bonds_at_the_top_A": ["Ag: 6 Se at 2.87", "La: 6 Se at 3.03"], "largest_force_left_at_the_top_eV_per_A": 0.003}}, "other_forms_in_larger_cells": {"search": "The learned potential PET-MAD relaxed 96 shaken starts in cells of 1×1, 2×1 and 1×2, on the polar form's lattice. r²SCAN+rVV10 then roughly relaxed its lowest other forms, which can lead back to one that is listed above.", "r²SCAN+rVV10": [{"cell": "1×2", "energy_over_the_polar_form_meV_per_cell": -71.0, "space_group_within_0.1_A": "P1", "size_of_its_step_V": 0.14, "thickness_A": 4.17}, {"cell": "2×1", "energy_over_the_polar_form_meV_per_cell": -72.0, "space_group_within_0.1_A": "P1", "size_of_its_step_V": 0.13, "thickness_A": 4.17}]}, "second_code": {"method": "PBEsol in Quantum ESPRESSO, with PseudoDojo's norm-conserving potentials at 90 Ry, on VASP's structures", "barrier_meV_per_cell": {"VASP": 217.22, "Quantum ESPRESSO": 222.21}, "polarisation_pC_per_m": {"VASP": -2.11, "Quantum ESPRESSO": -2.14}}, "r²SCAN+rVV10_structure_relaxed_from_a_polar_start": {"cell_A": [[5.806, -3.3521, 0.0], [5.806, 3.3521, 0.0], [0.0, 0.0, 18.0]], "fractional_positions": {"Ag": "0.3333 0.3333 0.5409", "La": "0.6667 0.6667 0.4747", "P": "0.0000 0.0000 0.5602; 0.0000 0.0000 0.4346", "Se": "0.9566 0.3318 0.5980; 0.6541 0.2647 0.4022; 0.7117 0.9566 0.5980; 0.0812 0.6541 0.4022; 0.3318 0.7117 0.5980; 0.2647 0.0812 0.4022"}}, "run_times": ["a search for other forms with the learned potential PET-MAD (20 atoms): 256 s on 16 vCPUs (AMD EPYC).", "PBEsol single point in Quantum ESPRESSO, 2 runs (10 atoms): 343 to 348 s each on 16 vCPUs (AMD EPYC)."]}